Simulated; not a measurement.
{"property": "how strain changes a hop's barrier", "host": "bixbyite Sc2O3", "formula": "Sc2O3", "defect": "an interstitial Zr", "symbol": "Zr_i", "method": "Plane-wave PAW DFT, in a supercell of 160 sites with one k-point away from Γ, Gaussian smearing of 0.01 eV and no symmetry, at 0 K and without vibrations, dispersion or spin–orbit coupling. The starts are the lowest form and the highest saddle of the lowest path for long-range travel that a search with elastic bands had found in r²SCAN, without strain and with an older build. r²SCAN relaxed the atoms to 0.005 eV/Å without strain, and to 0.01 at each strain of the series. The saddle, to twice those forces, came from a minimum-mode search that tested its curvature and order once but not its ends, and was mostly followed by relaxations across that mode and our own Newton steps along it. HSE06 and PBEsol each moved the atoms again, without strain. Each method has its own lattice and elastic constants, and its cutoff's middle is 570 eV in r²SCAN, 510 eV in HSE06 and 510 eV in PBEsol. Each relaxed cell was searched for lower electronic states. A strained one starts from the unstrained structure and magnetic order, so another form may come lower under strain. Dipoles come from the stress less the perfect supercell's, averaged over the defect's own symmetry. Charged formation energies have Kumagai and Oba's correction, with r²SCAN's static permittivity and its slope in the strain. Their dipoles take the band edge's own slope, in place of the program's estimated offset. A barrier is a plain difference of energies.", "known_error": "This kind missed its check against measurements. The main methods missed five measured migration volumes, all small, by 93% of their mean size on average. Only one was in a host with a gap, germanium, where r²SCAN has the right sign but over twice the size. No saddle's anisotropy was checked. A migration volume can depend on the supercell's size, mostly in oxides and Ge. In r²SCAN a larger supercell changed 13 of 77 migration volumes by over 10% and 0.5 Å³, with a median of 19% among those. Ten of them were among the 32 in oxides, and two among the five in Ge.", "definitions": "Strain and stress are positive in tension. The conventional cell's a lies along x and its b in the plane of x and y, and tensors are listed as xx, yy, zz, yz, xz and xy. The elastic dipole is minus the formation energy's slope in the strain, with the atoms' chemical potentials fixed. The relaxation volume is that energy's slope in the pressure, where 1 Å³ is 6.24 meV/GPa. It's the crystal's change of volume at a fixed number of sites. An atom's listed neighbours are only its nearest, and may leave out bonds that are over about a tenth longer. A charged defect's values depend on where its electrons go, and have the Fermi level tied to the valence band's top unless they name the conduction band. Where a strain splits either edge, dipoles and slopes take its mean. The barrier is the saddle's energy over the lowest form's, which needn't lie beside it, and leaves out the defect's formation. The migration dipole is the saddle's less the mean over the lowest form's orientations, and a positive migration volume means that pressure raises the barrier. Under biaxial strain the crystal is a film on the named plane with a free face, and under uniaxial stress a bar along the named direction with free sides, both by linear elasticity. Slopes are for the printed orientation under each equivalent plane or direction. The series takes at each sign the one that lowers the energy most, as if the defect could turn, and does so for the form and the saddle separately, so it gives the easiest copy of this hop, which needn't be enough for long-range travel. The barrier's slopes hold only while a strain splits the lowest form's orientations by less than kT.", "notes": ["In its lowest form the added Zr has taken a site of Sc, and the lattice nearby has made room for the Sc that it ousted.", "This charge needn't be the stable one at a given Fermi level."], "host_crystal": {"space_group": "Ia-3", "a_b_c_Å": {"r²SCAN": [9.834, 9.834, 9.834], "HSE06": [9.825, 9.825, 9.825], "PBEsol": [9.788, 9.788, 9.788]}, "volume_per_atom_Å3": {"r²SCAN": 11.89, "HSE06": 11.85, "PBEsol": 11.72}, "bulk_modulus_GPa": {"r²SCAN": 182, "HSE06": 182, "PBEsol": 179}, "elastic_constants_in_r²SCAN_GPa": {"C11": 288, "C12": 129, "C44": 93}, "band_gap_eV": {"r²SCAN": 4.44, "HSE06": 5.71, "PBEsol": 3.86}, "gap_under_pressure_meV_per_GPa": {"r²SCAN": 8.3, "HSE06": 8.1, "PBEsol": 6.1}}, "lowest_form": {"charge": 4, "net_spin_μB": 0, "structure_in_r²SCAN": {"point_group_within_0.1_Å": "1", "in_words": "One Zr has 6 O at 2.05 to 2.18 Å, and lies on a site of Sc, which in the perfect crystal has 6 neighbours at a mean 2.12 Å. One Sc has 3 O at 1.97 to 2.02 Å, 3 O at 2.27 to 2.38 Å and 1 Sc at 2.67 Å, and lies 0.57 Å from a site of Sc, which in the perfect crystal has 6 neighbours at a mean 2.12 Å. One Sc lies between the sites, with 6 O at 2.04 to 2.14 Å and 4 Sc at 2.65 to 2.67 Å. The host's other largest moves are Sc by 0.31 Å and Sc by 0.31 Å.", "nearest_atoms_Å": ["Zr -1.97 0.29 -1.11", "Sc 0.23 0.62 1.35", "Sc 1.74 -0.92 -0.23", "O 1.49 1.65 2.46", "O -0.93 -0.66 2.33", "O -0.82 1.73 0.03", "O 1.76 -1.00 1.81", "O 1.82 1.12 -0.26", "O -2.99 -0.63 -2.63", "O -3.44 1.55 -0.43", "O -0.86 1.20 -2.62", "O -0.35 -0.95 -0.34", "O -3.07 -1.11 0.03", "O 1.50 -1.03 -2.35", "O 3.85 -0.70 -0.33", "O 1.83 -3.04 0.00", "Sc 3.16 0.44 -2.02", "Sc 3.52 -2.35 1.14", "Sc 0.38 -2.73 -1.65"]}, "Bader_charges_and_volumes_in_r²SCAN": "Zr +2.65 e and 10.4 Å³; Sc +2.03 e and 8.7 Å³; Sc +1.98 e and 7.9 Å³; the perfect host's O -1.40 e and 14.1 Å³; the perfect host's Sc +2.10 e and 8.6 Å³", "elastic_dipole_eV": {"r²SCAN": [19.1, 19.1, 19.1, 1.5, -1.4, -0.6], "HSE06": [18.9, 19.0, 18.9, 1.6, -1.6, -0.7], "PBEsol": [18.7, 18.8, 18.7, 1.3, -1.3, -0.6]}, "relaxation_volume_Å3": {"r²SCAN": 16.8, "HSE06": 16.6, "PBEsol": 16.8}, "relaxation_volume_with_the_Fermi_level_at_the_conduction_band_Å3": {"r²SCAN": 22.1, "HSE06": 21.8, "PBEsol": 20.7}}, "saddle": {"charge": 4, "net_spin_μB": 0, "structure_in_r²SCAN": {"point_group_within_0.1_Å": "1", "in_words": "One Zr has 3 O at 1.91 to 2.04 Å, 1 O at 2.32 Å, 2 O at 2.53 to 2.62 Å and 1 Sc at 2.77 Å, and lies 0.90 Å from a site of Sc, which in the perfect crystal has 6 neighbours at a mean 2.12 Å. One Sc lies between the sites, with 4 O at 1.92 to 1.99 Å, 1 O at 2.27 Å, 1 O at 2.53 Å, 2 Sc at 2.72 to 2.73 Å and 1 Zr at 2.77 Å. The host's other largest moves are O by 0.45 Å, Sc by 0.36 Å, Sc by 0.32 Å and Sc by 0.30 Å.", "nearest_atoms_Å": ["Sc 0.33 -0.22 1.32", "Zr -0.33 0.22 -1.32", "O -0.88 -1.24 -2.43", "O 1.34 -1.10 2.70", "O 1.22 0.81 -2.34", "O 1.31 1.18 0.34", "O -0.79 0.70 2.64", "O -0.92 -1.36 0.27", "O -1.33 1.25 0.12", "O 1.75 -1.51 0.11", "O -2.72 0.96 -2.11", "Sc 3.05 -0.30 1.25", "Sc 0.67 -2.93 1.27", "Sc -0.15 2.57 1.33", "Sc -2.52 -0.14 1.33"]}, "Bader_charges_and_volumes_in_r²SCAN": "Zr +2.54 e and 11.3 Å³; Sc +1.88 e and 8.1 Å³", "elastic_dipole_eV": {"r²SCAN": [23.7, 30.5, 31.3, 1.2, -0.3, -1.7], "HSE06": [23.8, 30.6, 31.5, 0.7, 0.2, -2.3], "PBEsol": [23.4, 29.7, 30.4, 1.1, -0.5, -1.8]}, "relaxation_volume_Å3": {"r²SCAN": 25.0, "HSE06": 25.2, "PBEsol": 24.9}, "relaxation_volume_with_the_Fermi_level_at_the_conduction_band_Å3": {"r²SCAN": 30.3, "HSE06": 30.4, "PBEsol": 28.8}}, "hop": {"largest_moves_between_its_ends": "Zr by (-1.3, 1.2, -1.3) Å and Sc by (0.2, -0.2, -2.0) Å", "barrier_eV": {"r²SCAN": 2.69, "HSE06": 2.71, "PBEsol": 2.53}, "migration_dipole_eV": {"r²SCAN": [4.6, 11.4, 12.1, 1.2, -0.3, -1.7], "HSE06": [4.9, 11.7, 12.6, 0.7, 0.2, -2.3], "PBEsol": [4.6, 11.0, 11.6, 1.1, -0.5, -1.8]}, "migration_volume_Å3": {"r²SCAN": 8.2, "HSE06": 8.5, "PBEsol": 8.1}, "slopes_of_the_barrier": {"meV_per_%_of_biaxial_strain": {"(0 0 1)": {"r²SCAN": -51, "HSE06": -56, "PBEsol": -49}, "(0 1 0)": {"r²SCAN": -65, "HSE06": -73, "PBEsol": -62}, "(1 0 0)": {"r²SCAN": -194, "HSE06": -200, "PBEsol": -183}}, "meV_per_%_of_strain_under_uniaxial_stress": {"[1 1 0]": {"r²SCAN": 2, "HSE06": 8, "PBEsol": 3}, "[1 -1 0]": {"r²SCAN": -41, "HSE06": -50, "PBEsol": -40}, "[1 0 -1]": {"r²SCAN": -29, "HSE06": -25, "PBEsol": -30}, "[1 0 1]": {"r²SCAN": -21, "HSE06": -30, "PBEsol": -17}, "[0 1 -1]": {"r²SCAN": -59, "HSE06": -67, "PBEsol": -56}, "[0 1 1]": {"r²SCAN": -88, "HSE06": -85, "PBEsol": -84}}}, "classical_rates_with_an_assumed_prefactor_of_1e13_per_s": {"at_400_°C": {"log10_of_hops_per_s": {"r²SCAN": -7.1, "HSE06": -7.3, "PBEsol": -5.9}, "factor_at_1_GPa_of_pressure": {"r²SCAN": 0.41, "HSE06": 0.4, "PBEsol": 0.42}, "range_of_the_methods_in_decades": 1.4}}}, "agreement_of_the_methods": "Each of the defect's volumes and slopes has 3 methods. Of the 13 that aren't close to zero, they agree on every sign, and their range is a median 8% of the largest size.", "series_in_r²SCAN": {"hydrostatic_pressure": {"volume_change_%": [-1.5, 0.0, 1.5], "pressure_GPa": [2.83, 0.0, -2.64], "lowest_form": {"mean_distance_from_Zr_to_its_6_nearest_O_Å": [2.099, 2.107, 2.115]}, "saddle": {"mean_distance_from_Zr_to_its_3_nearest_O_Å": [1.961, 1.966, 1.972]}, "barrier_eV": [2.827, 2.689, 2.547]}, "biaxial_strain_on_(0 0 1)_unless_another_is_named": {"strain_%": [-2.0, -1.0, 0.0, 1.0, 2.0], "stress_GPa": [-6.42, -3.11, 0.0, 2.92, 5.64], "volume_change_per_unit_strain": 1.1, "lowest_form": {"plane": ["(0 1 0)", "(0 1 0)", null, "(0 0 1)", "(0 0 1)"], "mean_distance_from_Zr_to_its_6_nearest_O_Å": [2.095, 2.101, 2.107, 2.113, 2.12]}, "saddle": {"plane": ["(0 0 1)", "(0 0 1)", null, "(1 0 0)", "(1 0 0)"], "mean_distance_from_Zr_to_its_3_nearest_O_Å": [1.966, 1.967, 1.966, 1.972, 1.978]}, "barrier_eV": [2.768, 2.734, 2.689, 2.488, 2.27]}, "uniaxial_stress_along_[1 1 0]_unless_another_is_named": {"strain_%": [-1.0, 0.0, 1.0], "stress_GPa": [-2.34, 0.0, 2.25], "volume_change_per_unit_strain": 0.42, "lowest_form": {"direction": ["[1 0 1]", null, "[0 1 1]"], "mean_distance_from_Zr_to_its_6_nearest_O_Å": [2.105, 2.107, 2.108]}, "saddle": {"direction": ["[1 1 0]", null, "[0 1 1]"], "mean_distance_from_Zr_to_its_3_nearest_O_Å": [1.969, 1.966, 1.969]}, "barrier_eV": [2.695, 2.689, 2.616]}}, "run_times": ["r²SCAN relaxation and search for lower states of the perfect supercell, in the DFT code (160 atoms): 311 s on 8 vCPUs (AMD EPYC).", "r²SCAN relaxation and search for lower states, in the DFT code (161 atoms): 364 s on 8 vCPUs (AMD EPYC 9755).", "r²SCAN relaxations and searches for lower states under strain of the perfect supercell, in the DFT code, 7 runs (160 atoms): 551 to 1,122 s each on 8 vCPUs (AMD EPYC).", "r²SCAN relaxations and searches for lower states under strain, in the DFT code (161 atoms): 3,115 s on 8 vCPUs (AMD EPYC 9755).", "r²SCAN saddle search and search for lower states, in the DFT code (161 atoms): 1,179 s on 8 vCPUs (AMD EPYC 9755).", "r²SCAN saddle searches and searches for lower states under strain, in the DFT code (161 atoms): 2,876 s on 8 vCPUs (AMD EPYC 9755).", "HSE06 relaxation and search for lower states of the perfect supercell, in the DFT code (160 atoms): 33 s on one H200.", "HSE06 relaxation and search for lower states, in the DFT code (161 atoms): 37 s on one H100.", "HSE06 saddle search and search for lower states, in the DFT code (161 atoms): 54 s on one H100.", "PBEsol relaxation and search for lower states of the perfect supercell, in the DFT code (160 atoms): 114 s on 8 vCPUs (AMD EPYC).", "PBEsol relaxation and search for lower states, in the DFT code (161 atoms): 162 s on 8 vCPUs (AMD EPYC 9755).", "PBEsol saddle search and search for lower states, in the DFT code (161 atoms): 203 s on 8 vCPUs (AMD EPYC 9755)."]}